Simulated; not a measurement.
{"formula": "Na4(AsO4)(OH)", "space_group": "Pnma", "property": "spin–orbit splittings at the band edges", "method": {"name": "r²SCAN with spin–orbit coupling", "program": "dft", "known_error": "In our tests on 11 semiconductors with no atom heavier than tellurium, r²SCAN's split-off energies were typically 5% under the measured ones (in Carrier and Wei, arXiv:cond-mat/0403409), while its gaps are usually too narrow, and its spin splittings have had only one test against measurement (Sakano et al., arXiv:1205.3005)."}, "notes": ["The bands, and so the gap, were made self-consistent with spin–orbit coupling, with no atom moved.", "The crystal has an inversion, which with time reversal keeps every level twofold, so no band's spins are split.", "Coordinates of k are in the reciprocal axes of the conventional cell.", "The remaining notes are on the crystal's structure and ground state.", "The gap in r²SCAN is typically 20 to 30% too narrow, by our tests."], "structure": {"cell": {"a": 8.899, "b": 7.38, "c": 8.23}, "sites": [["Na", "4a", 0, 0, 0], ["Na", "4c", 0.1285, 0.25, 0.2609], ["Na", "8d", 0.1281, 0.5147, 0.6526], ["H", "4c", 0.3353, 0.25, 0.4518], ["As", "4c", 0.3618, 0.25, 0.8516], ["O", "4c", 0.0155, 0.25, 0.5233], ["O", "4c", 0.2073, 0.25, 0.9715], ["O", "4c", 0.3838, 0.25, 0.3472], ["O", "8d", 0.1297, 0.5622, 0.2349]], "relaxed_in": "r²SCAN", "starting_structure": "a calculated one from the Materials Project"}, "values": {"r²SCAN_gap_without_the_coupling_eV": 4.34, "r²SCAN_gap_with_the_coupling_eV": 4.34, "valence_top_at": "near k = (0, 0.42, 0)", "conduction_bottom_at": "Γ", "valence_spin_splitting_meV": 0, "valence_spin_splitting_coefficient_α_eV_Å": 0, "conduction_spin_splitting_meV": 0, "conduction_spin_splitting_coefficient_α_eV_Å": 0}, "ground_state": {"method": "r²SCAN", "program": "dft", "energy_above_hull_meV_per_atom": 0, "magnetic_order": "none"}, "notes_on_the_results": {"notes": ["Without the coupling, neither edge is a threefold level that lies clear of the other bands, so no split-off energy is given."]}, "run_times": {"this_property": ["r²SCAN+SOC single point with band energies (44 atoms, 3×3×3 k-mesh, with a search for the band edges over many further k-points): 35 s on 16 vCPUs (AMD EPYC)."]}}